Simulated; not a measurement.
{"formula": "BaMnSe3", "space_group": "C2/c", "property": "relaxed structure and formation energy", "method": {"name": "r²SCAN+rVV10", "program": "dft", "known_error": "On compounds with a large volume per atom in our tests, it missed measured formation enthalpies by 0.06 eV per atom and volumes by 1.7% on average. Its competing phases and elements may have used any of our builds. Put on one zero, their energies agreed within 0.13 meV per atom in nine of ten, but about one magnetic run in fifty ended in another state."}, "notes": ["A learned potential took the relaxation's first steps, and DFT finished it. No distortion of lower symmetry was looked for, except any that an order of spins or orbitals brings, so the crystal may be unstable against one.", "The hull is built from a list of measured and predicted phases of these elements, in the same method. Most of those were relaxed by a learned potential and then loosely by DFT, which in a few left the potential's cell as it was.", "In our tests the cohesive energies of 22 transition metals missed by 0.4 eV per atom on average, and a compound carries its elements' errors in proportion.", "A label such as Se1 counts that element's sites, in the structure's order.", "The formation energy is relative to bcc Ba, antiferromagnetic δ-Mn (lower in r²SCAN+rVV10 than its usual form) and trigonal Se.", "Its gap is called direct or indirect in the zone of the magnetic cell, which is twice as large as the crystal's primitive cell and folds its bands.", "r²SCAN+rVV10 can choose the wrong magnetic order, or give one to a crystal that really has none."], "caution": "Some of these results are doubtful; see the notes after them.", "structure": {"cell": {"a": 6.941, "b": 11.936, "c": 6.115, "beta": 97.02}, "sites": [["Ba", "4e", 0, 0.3297, 0.25], ["Mn", "4a", 0, 0, 0], ["Se", "4e", 0, 0.8345, 0.25], ["Se", "8f", 0.2476, 0.0797, 0.2839]], "relaxed_in": "r²SCAN+rVV10", "before_relaxation": {"source": "a calculated one from the Alexandria database", "space_group": "C2/m", "cell": {"a": 12.169, "b": 6.988, "c": 6.117, "beta": 96.66}, "sites": [["Ba", "4i", 0.3355, 0, 0.2534], ["Mn", "2a", 0, 0, 0], ["Mn", "2c", 0, 0, 0.5], ["Se", "4i", 0.1627, 0, 0.7861], ["Se", "8j", 0.0832, 0.2441, 0.2685]]}}, "values": {"formation_energy_eV_per_atom": -1.356, "energy_above_hull_meV_per_atom": 26, "cohesive_energy_eV_per_atom": 4.11, "band_gap_eV": 0.06, "gap_is_direct": false, "least_direct_gap_eV": 0.17, "density_g_per_cm3": 5.67, "volume_Å3_per_atom": 25.14, "magnetic_order": "antiferromagnetic", "kind_of_order_is_decided_in_this_method": true, "net_moment_μB_per_formula_unit": 0.0, "dimensions_of_bonding": 3, "is_polar": false, "nearest_neighbours_Å": {"Mn–Se": 2.48, "Ba–Se": 3.34}, "neighbours": {"Ba": "12 Se at 3.34 to 4.04 Å [BaSe₁₂ anticuboctahedron]", "Mn": "6 Se (4 at 2.48 and 2 at 2.50 Å) and 2 Mn at 3.06 Å [MnSe₆ octahedron, angles 86 to 94°]", "Se1": "2 Mn at 2.50 Å (75° apart) and 4 Ba (2 at 3.47 and 2 at 3.63 Å)", "Se2": "2 Mn at 2.48 Å (76° apart) and 4 Ba (3 at 3.34 to 3.48 and 1 at 4.04 Å)"}, "lowest_mixture_of_other_formulas": [{"formula": "Ba2MnSe3", "space_group": "Pnma", "share_of_atoms": 0.48, "formation_energy_eV_per_atom": -1.942, "structure_is_from": "the Materials Project"}, {"formula": "MnSe2", "space_group": "P-3m1", "share_of_atoms": 0.36, "formation_energy_eV_per_atom": -0.685, "structure_is_by_analogy": true}, {"formula": "BaSe3", "space_group": "P-42_1m", "share_of_atoms": 0.16, "formation_energy_eV_per_atom": -1.266, "structure_is_from": "the Materials Project"}], "energy_above_that_mixture_meV_per_atom": 26}, "notes_on_the_results": {"notes": ["The crystal's relaxation began in space group C2/m with 10 atoms in the primitive cell, and didn't keep that symmetry.", "Through its 12 Se, Ba shares faces with 8 Ba and 6 Mn, and corners with 6 Ba and 6 Mn. Through its 6 Se, Mn shares faces with 6 Ba and 2 Mn, and corners with 6 Ba.", "The MnSe₂ in the mixture lies 50 meV per atom below a measured form, which is in space group Pa-3 (COD 1010097).", "Another structure of this formula, one from Alexandria in space group C2/m, is level with the crystal, and has nearly the same volume.", "Calculated moments can open a gap as narrow as this crystal's in one that is really a metal, as r²SCAN's do in TaSe₂, though a real gap may also be wider."]}, "run_times": {"relaxation_and_ground_state": ["The learned potential PET-OMat, first guess at the structure, which DFT may not use (10 atoms): 7 s on 4 vCPUs (Intel Xeon).", "r²SCAN+rVV10 single point (10 atoms, 48 k-points, spin-polarised): 22 s on 4 vCPUs (AMD EPYC).", "r²SCAN+rVV10 single point, 16 runs (spin-polarised): from 11 s (10 atoms, 192 k-points, light settings) to 73 s (40 atoms, 60 k-points, light settings) on 16 vCPUs (AMD EPYC), summing to 7.7 min.", "r²SCAN+rVV10 relaxation, 4 runs (spin-polarised): from 21 s (10 atoms, 160 k-points, 5 steps) to 65 s (20 atoms, 80 k-points, 7 steps) on 16 vCPUs (AMD EPYC), summing to 3.1 min.", "r²SCAN+rVV10 single point with band energies, 3 runs (20 atoms, 80 k-points, spin-polarised): from 43 s (bands at 30 k-points) to 2.2 min (bands at 155 k-points) on 16 vCPUs (AMD EPYC), summing to 3.6 min.", "Together these used 3.9 vCPU-hours."]}}